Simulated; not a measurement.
{"formula": "Na2LiP", "space_group": "P6_3/mmc", "property": "refractive index and optical absorption", "method": {"name": "r²SCAN by independent particles, moved to HSE06's gap, without excitons, local fields, phonons or spin–orbit coupling", "program": "dft", "known_error": "In our tests on 54 crystals with direct gaps over 1.2 eV, it missed the refractive index measured below the gap by 3% on average, while Abbe numbers were about a quarter too high, and absorption near the edge was often only half the measured."}, "notes": ["The onsets share the error of HSE06's gap. In our tests on 150 semiconductors to which it gave 1 to 4 eV, HSE06 missed the measured gap by 0.3 eV on average, and was up to about 1 eV too narrow in ionic ones.", "The remaining notes are on the crystal's structure and ground state.", "The gap in r²SCAN is typically 20 to 30% too narrow, by our tests."], "caution": "Some of these results are doubtful; see the notes after them.", "values": {"refractive_index_at_long_wavelengths": 2.47, "electronic_permittivity": 6.11, "refractive_index_at_589_nm": 2.89, "refractive_index_at_589_nm_by_polarisation": {"across c": 2.77, "along c": 3.11}, "birefringence_at_long_wavelengths": 0.099, "birefringence_at_589_nm": 0.342, "abbe_number": null, "onset_of_direct_absorption_at_1_per_μm_eV": 1.61, "onset_above_band_gap_eV": 0.07, "onset_of_direct_absorption_at_10_per_μm_eV": 2.67, "direct_absorption_at_589_nm_per_μm": 2.6, "efficiency_of_an_ideal_solar_cell_0.5_μm_thick_by_direct_absorption_percent": 27.5}, "structure": {"cell": {"a": 4.548, "c": 8.923}, "sites": [["Na", "4f", "1/3", "2/3", 0.5862], ["Li", "2b", 0, 0, 0.25], ["P", "2c", "1/3", "2/3", 0.25]], "relaxed_in": "r²SCAN", "starting_structure": "a calculated one, made by putting other elements into a structure from the Materials Project or the Crystallography Open Database and relaxing it with the learned potential PET-OMat"}, "ground_state": {"method": "r²SCAN", "program": "dft", "energy_above_hull_meV_per_atom": 0, "magnetic_order": "none"}, "notes_on_the_results": {"notes": ["Every transition is moved up by 0.15 eV, which makes the least direct gap 1.54 eV, as in HSE06. That is also its band gap.", "The transition across r²SCAN's least direct gap, at Γ, is allowed: its Kane energy 2|p|²/m is 3.26 eV, as a mean over polarisations (4.9 across c and 0.00 along c). That is summed over the 2 transitions within about 0.03 eV of the lowest.", "Some polarisation reaches 1 per μm at 1.58 eV, and at 2.17 eV all of them do, a spread of 0.59 eV. By axis, it is first reached at 1.58 eV across c and 2.17 eV along c.", "Up to 9 eV, the mean ε₂, smoothed by 0.1 eV, has peaks of 11 at 3.3 eV and 11 at 5.4 eV.", "Light of 589 nm lies above the direct gap, so the index there is the real part of a complex one, which we haven't tested and which can change fast with the wavelength. The mean index rises by 0.3973 from 656 to 486 nm, for an Abbe number of 4.8, which doesn't count, since the crystal absorbs at or near those wavelengths.", "Sunlight (AM1.5G) offers 27.5 mA/cm² above the band gap of 1.54 eV, of which a film 500 nm thick on a mirror, with no reflection at its front, absorbs 24.0. With only the radiative loss of a perfect absorber with that gap, a film's efficiency would be 27.5%."]}, "run_times": {"this_property": ["HSE06 single point with band energies (8 atoms, 108 k-points, bands at 1 k-point): 9 s on 16 vCPUs (AMD EPYC).", "r²SCAN single point with independent-particle optics (8 atoms, 144 k-points, 58 bands, k·p interpolation between the k-points): 25 s on 4 vCPUs (AMD EPYC).", "r²SCAN single point with independent-particle optics (8 atoms, 144 k-points, 1 k-point for the optics, 12 empty bands): 6 s on 4 vCPUs (AMD EPYC).", "Together these used 4.5 vCPU-minutes."]}}